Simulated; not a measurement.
{"formula": "Pt2Cu3Au3", "space_group": "Immm", "property": "relaxed structure and formation energy", "method": {"name": "r²SCAN", "program": "dft", "known_error": "On alloys and other crystals with few anions or none in our tests, it missed measured formation enthalpies by 0.05 eV per atom and volumes by 1.5% on average. Its competing phases and elements may have used any of our builds. Put on one zero, their energies agreed within 0.13 meV per atom in nine of ten, but about one magnetic run in fifty ended in another state."}, "notes": ["A learned potential took the relaxation's first steps, and DFT finished it. No distortion of lower symmetry was looked for, except any that an order of spins or orbitals brings, so the crystal may be unstable against one.", "The values with spin–orbit coupling rest on a further run, with no atom moved. All the others leave it out.", "The hull is built from a list of measured and predicted phases of these elements, in the same method. Most of those were relaxed by a learned potential and then loosely by DFT, which in a few left the potential's cell as it was.", "In our tests the cohesive energies of 22 transition metals missed by 0.4 eV per atom on average, and a compound carries its elements' errors in proportion.", "The states at the Fermi level are averaged over about 0.1 eV.", "A label such as Cu1 counts that element's sites, in the structure's order.", "The formation energy is relative to fcc Pt, fcc Cu and fcc Au.", "Our list of phases has no other structure of this formula, so none was compared."], "values": {"formation_energy_eV_per_atom": -0.058, "energy_above_hull_meV_per_atom": 56, "cohesive_energy_eV_per_atom": 4.22, "band_gap_eV": 0.0, "states_at_fermi_level_per_eV_per_atom": 0.41, "unenhanced_sommerfeld_coefficient_mJ_per_K2_per_mol_of_atoms": 0.97, "density_g_per_cm3": 16.42, "volume_Å3_per_atom": 14.81, "magnetic_order": "none", "formation_energy_with_spin_orbit_eV_per_atom": -0.063, "band_gap_with_spin_orbit_eV": 0.0, "states_at_fermi_level_with_spin_orbit_per_eV_per_atom": 0.45, "dimensions_of_bonding": 3, "is_polar": false, "nearest_neighbours_Å": {"Pt–Cu": 2.64, "Cu–Au": 2.68}, "neighbours": {"Pt": "4 Cu (2 at 2.64 and 2 at 2.81 Å), 4 Pt at 2.74 Å and 4 Au (2 at 2.79 and 2 at 2.83 Å) [cuboctahedron]", "Cu1": "8 Au (4 at 2.68 and 4 at 2.74 Å) and 4 Cu at 2.86 Å [cuboctahedron]", "Cu2": "4 Pt (2 at 2.64 and 2 at 2.81 Å), 6 Au (4 at 2.74 and 2 at 2.76 Å) and 2 Cu at 2.86 Å [cuboctahedron]", "Au1": "8 Cu (4 at 2.74 and 4 at 2.76 Å) and 4 Au at 2.78 Å [cuboctahedron]", "Au2": "6 Cu (2 at 2.68 and 4 at 2.74 Å), 2 Au at 2.78 Å and 4 Pt (2 at 2.79 and 2 at 2.83 Å) [cuboctahedron]"}, "lowest_mixture_of_other_formulas": [{"formula": "PtCu2Au2", "space_group": "I4/mmm", "share_of_atoms": 0.625, "formation_energy_eV_per_atom": -0.108, "structure_is_from": "our own calculations"}, {"formula": "PtCu", "space_group": "R-3m", "share_of_atoms": 0.25, "formation_energy_eV_per_atom": -0.184, "structure_is_from": "the Materials Project"}, {"formula": "Au", "share_of_atoms": 0.125}], "energy_above_that_mixture_meV_per_atom": 56}, "structure": {"cell": {"a": 3.727, "b": 4.012, "c": 15.847}, "sites": [["Pt", "4i", 0, 0, 0.2528], ["Cu", "2a", 0, 0, 0], ["Cu", "4j", 0.5, 0, 0.3711], ["Au", "2c", 0.5, 0.5, 0], ["Au", "4j", 0.5, 0, 0.1214]], "relaxed_in": "r²SCAN", "before_relaxation": {"source": "a calculated one from the Alexandria database", "space_group": "Immm", "cell": {"a": 3.761, "b": 4.043, "c": 16.118}, "sites": [["Pt", "4i", 0, 0, 0.2526], ["Cu", "2a", 0, 0, 0], ["Cu", "4j", 0.5, 0, 0.3708], ["Au", "2c", 0.5, 0.5, 0], ["Au", "4j", 0.5, 0, 0.1218]]}}, "notes_on_the_results": {"notes": ["No lower state came from starting with parallel spins."]}, "run_times": {"relaxation_and_ground_state": ["The learned potential PET-MAD, first guess at the structure, which DFT may not use (8 atoms): 12 s on 4 vCPUs (AMD EPYC).", "r²SCAN single point, 5 runs (8 atoms): from 11 s (320 k-points, light settings) to 23 s (720 k-points) on 4 vCPUs (AMD EPYC), summing to 80 s.", "r²SCAN relaxation (8 atoms, 320 k-points, 5 steps): 8 s on 16 vCPUs (AMD EPYC).", "r²SCAN single point with band energies (8 atoms, 384 k-points, bands at 296 k-points): 11 s on 16 vCPUs (AMD EPYC).", "r²SCAN single point with density of states (8 atoms, 200 k-points, 1,600-point k-mesh for the density of states): 11 s on 16 vCPUs (AMD EPYC).", "r²SCAN+SOC single point with density of states (8 atoms, 200 k-points, 1,600-point k-mesh for the density of states): 38 s on 16 vCPUs (AMD EPYC).", "Together these used 24 vCPU-minutes."]}}